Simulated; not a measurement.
{"formula": "La6Si2BiTe3", "space_group": "C2/m", "property": "plasma frequency and Fermi velocity", "method": {"name": "r²SCAN+rVV10", "program": "The DFT code and BoltzTraP2 26.3.1", "known_error": "In our tests on 28 metals, its plasma frequencies missed the measured ones by 13% in the median and were mostly too high, most of all in the magnets Fe and FeSn, at 1.7 and 2.6 times the measured."}, "notes": ["BoltzTraP2 interpolated the bands from 144 irreducible k-points. The sums over the Fermi surface are at 300 K, without spin–orbit coupling. The plasma frequency is Drude's, unscreened. All electrons are taken to have one mean free path λ, which isn't calculated. Correlations that make electrons heavier are left out."], "values": {"plasma_frequency_eV": 2.52, "rms_fermi_velocity_1e5_m_per_s": 5.81, "resistivity_times_mean_free_path_1e-16_ohm_m2": 46.6, "lowest_plasma_frequency_eV": 2.18, "highest_plasma_frequency_eV": 2.8, "resistivity_times_mean_free_path_along_best_axis_1e-16_ohm_m2": 39.1, "resistivity_times_mean_free_path_along_worst_axis_1e-16_ohm_m2": 59.7}, "structure": {"cell": {"a": 19.871, "b": 4.52, "c": 9.172, "beta": 103.74}, "sites": [["La", "4i", 0.1686, 0, 0.1064], ["La", "4i", 0.173, 0, 0.5694], ["La", "4i", 0.4901, 0, 0.7459], ["Si", "4i", 0.3326, 0, 0.6656], ["Bi", "2a", 0, 0, 0], ["Te", "2c", 0, 0, 0.5], ["Te", "4i", 0.3369, 0, 0.1663]], "relaxed_in": "r²SCAN+rVV10", "starting_structure": "a calculated one from the Alexandria database"}, "ground_state": {"method": "r²SCAN+rVV10", "program": "dft", "energy_above_hull_meV_per_atom": 14, "magnetic_order": "none"}, "notes_on_the_results": {"notes": ["The plasma frequency is 2.80 eV along b, 2.52 at 3° from the normal to the ab plane and 2.18 at 3° from a, with a root mean square of 2.52. On their own k-mesh, these sums have 0.24 states per eV and atom at the Fermi level.", "The resistivity times λ is 39.1 × 10⁻¹⁶ Ω m² along b, 45.2 at 7° from the normal to the ab plane and 59.7 at 7° from a, with a harmonic mean of 46.6."]}, "run_times": {"this_property": ["r²SCAN+rVV10 single point with band energies, 3 runs (12 atoms, 135 k-points): from 18 s (bands at 58 k-points) to 38 s (bands at 320 k-points) on 16 vCPUs (AMD EPYC), summing to 80 s.", "BoltzTraP2, band interpolation and Boltzmann transport, 2 runs (12 atoms, 3 bands): 3 s (58 irreducible k-points) and 3 s (144 irreducible k-points) on 4 vCPUs (AMD EPYC).", "Together these used 22 vCPU-minutes."]}}